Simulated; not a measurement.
{"formula": "Ba5Sb3F", "space_group": "I4/mcm", "property": "spin–orbit splittings at the band edges", "method": {"name": "r²SCAN with spin–orbit coupling", "program": "dft", "known_error": "In our tests on 11 semiconductors with no atom heavier than tellurium, r²SCAN's split-off energies were typically 5% under the measured ones (in Carrier and Wei, arXiv:cond-mat/0403409), while its gaps are usually too narrow, and its spin splittings have had only one test against measurement (Sakano et al., arXiv:1205.3005)."}, "notes": ["The bands, and so the gap, were made self-consistent with spin–orbit coupling, with no atom moved.", "The crystal has an inversion, which with time reversal keeps every level twofold, so no band's spins are split.", "Coordinates of k are in the reciprocal axes of the conventional cell.", "The remaining notes are on the crystal's structure and ground state.", "Without spin–orbit coupling, a narrow gap in r²SCAN+rVV10 of a compound of Sb, Te, Hg or Tl can be too wide as well as too narrow.", "With spin–orbit coupling a gap in r²SCAN+rVV10 is usually too narrow, so it needn't be nearer the real one than the gap without."], "caution": "Some of these results are doubtful; see the notes after them.", "structure": {"cell": {"a": 9.401, "c": 15.391}, "sites": [["Ba", "4c", 0, 0, 0], ["Ba", "16l", 0.1532, 0.6532, 0.1426], ["Sb", "4a", 0, 0, 0.25], ["Sb", "8h", 0.3488, 0.8488, 0], ["F", "4b", 0, 0.5, 0.25]], "relaxed_in": "r²SCAN+rVV10", "starting_structure": "a guess, made by putting other elements into another crystal's structure, and relaxing or resizing it with learned potentials"}, "values": {"r²SCAN_gap_without_the_coupling_eV": 0.91, "r²SCAN_gap_with_the_coupling_eV": 0.75, "valence_top_at": "Γ", "conduction_bottom_at": "zone-boundary point k = (0, 0, 1)", "valence_spin_splitting_meV": 0, "valence_spin_splitting_coefficient_α_eV_Å": 0, "conduction_spin_splitting_meV": 0, "conduction_spin_splitting_coefficient_α_eV_Å": 0}, "ground_state": {"method": "r²SCAN+rVV10", "program": "dft", "energy_above_hull_meV_per_atom": 0, "magnetic_order": "none"}, "notes_on_the_results": {"notes": ["Without the coupling, the valence edge at Γ has three levels within 423 meV. With it, the second pair of levels there lies 199 meV lower than the first, and the third 637 meV lower. The closest fit to one threefold level has a split-off energy of 376 meV. That doesn't count as a value, since levels so far apart may be unrelated, and fit by chance.", "Without the coupling, the conduction edge isn't a threefold level that lies clear of the other bands, so it gets no split-off energy."]}, "run_times": {"this_property": ["r²SCAN single point, 2 runs (18 atoms): 15 s (16 k-points) and 23 s (75 k-points) on 4 vCPUs (AMD EPYC).", "r²SCAN single point with band energies (18 atoms, 32 k-points, bands at 43 k-points): 17 s on 16 vCPUs (AMD EPYC).", "r²SCAN single point with band energies, 3 runs (18 atoms, 32 k-points): from 22 s (bands at 5 k-points) to 33 s (bands at 13 k-points) on 4 vCPUs (AMD EPYC), summing to 81 s.", "r²SCAN+SOC single point with band energies (18 atoms, 3×3×3 k-mesh, with a search for the band edges over many further k-points): 23 s on 16 vCPUs (AMD EPYC).", "Together these used 19 vCPU-minutes."]}}